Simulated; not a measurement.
{"formula": "Ca3HfPd4", "space_group": "P4/mmm", "property": "optical response and colour of a metal", "method": {"name": "r²SCAN", "program": "dft", "known_error": "In our tests on 21 metals, its reflectance near 633 nm missed the measured one by 4 percentage points in the median, but by 19 to 28 in copper, TiN and AuAl₂, and in an earlier test by 38 in VN."}, "notes": ["The spectrum is that of independent particles, without local fields or spin–orbit coupling. The free electrons' damping isn't calculated, but taken as 0.1 eV. The transitions between bands are smeared by 0.1 eV, and their lifetimes, which would smooth peaks and dips, are left out.", "A reflectance is a flat surface's at normal incidence, and the colour is that of its mirror reflection in daylight. They and ε are means over polarisations. The film is free-standing and has that mean ε, and the sunlight is AM1.5G. The sphere is far smaller than the wavelength, and a value for a range is a mean over photon energy.", "The lowest plasmon is taken as the first energy at which ε₁ rises through zero with an ε₂ under 2, or under 5 if that zero is sharp. The strongest peak of energy loss can lie far higher. Over 8 eV ε₁ often grazes zero, so the plasmon can be many eV wide, and another zero could have counted. Its energy hasn't been tested against measurement."], "structure": {"cell": {"a": 3.404, "c": 14.339}, "sites": [["Ca", "1a", 0, 0, 0], ["Ca", "2g", 0, 0, 0.2522], ["Hf", "1b", 0, 0, 0.5], ["Pd", "2h", 0.5, 0.5, 0.1266], ["Pd", "2h", 0.5, 0.5, 0.3998]], "relaxed_in": "r²SCAN", "starting_structure": "a calculated one from the Alexandria database"}, "values": {"unscreened_plasma_energy_of_free_electrons_eV": 4.12, "least_unscreened_plasma_energy_over_polarisations_eV": 2.99, "polarisation_of_plasmon_and_onset": "across c", "lowest_plasmon_eV": 10.72, "interband_onset_eV": null, "reflectance_percent": {"450 nm": 45, "550 nm": 61, "633 nm": 71, "650 nm": 72}, "permittivity_at_633_nm": {"ε1": -9.9, "ε2": 8.4}, "interband_ε2": {"0.5 eV": 41, "0.75 eV": 76, "1 eV": 56, "1.25 eV": 28, "1.5 eV": 15, "2 eV": 7.9, "3 eV": 5.0, "5 eV": 6.8}, "plasmonic_quality_−ε1/ε2_at_633_nm": 1.2, "colour_CIELAB": {"L*": 82, "a*": 5, "b*": 16, "C*": 17}, "sunlight_absorbed_by_an_opaque_piece_percent": 33, "daylight_through_a_10_nm_film_percent": 48, "width_of_hyperbolic_range_eV": 0.0, "absorption_of_a_small_sphere_in_water_um2_per_um3": {"400 to 700 nm": 37, "700 to 1350 nm": 4.0}, "mean_interband_ε2_from_800_to_2500_nm": 45}, "ground_state": {"method": "r²SCAN", "program": "dft", "energy_above_hull_meV_per_atom": 20, "magnetic_order": "none"}, "notes_on_the_results": {"notes": ["The free electrons' plasma energy is 4.12 eV (4.6 across c and 3.0 along c). The plasmon is given for light polarised across c, where the crystal conducts best. That polarisation's ε₁ first rises through zero at 0.68 eV, but with an ε₂ of 67 that is too damped to count as a plasmon. The lowest zero that is sharp, or has little loss, is the plasmon at 10.72 eV.", "Up to 8 eV, the mean ε₂ of the transitions between bands has local peaks of 85 at 0.8 eV and 7.6 at 5.4 eV. For light polarised across c, the ε₂ of the transitions between bands is already over 1 at 0.3 eV, the lowest energy that is looked at, so no onset is given. A clear window, in which it stays under 1 just above the plasmon, is looked for only where the plasmon lies under 5 eV.", "At 633 nm, by axis, ε is −11 + 6.4i across c and −7.5 + 12i along c. Depending on the polarisation, it reflects 76% across c and 61% along c, a contrast of 15 points.", "Between 0.5 and 5 eV, a small sphere of it in water absorbs with its most prominent peak at 3.08 eV, where its cross-section for each volume is 57 μm² per μm³ and ε is −1.8 + 4.8i for the polarisation that absorbs most. The sphere's plasmon needs ε₁ near −3.5 and a small ε₂.", "From 5.45 eV to 5.90 eV, ε₁ is negative for one polarisation and positive for another, and that is the widest of several such stretches. But to count as hyperbolic it has to be larger in size than ε₂ in both, and no such range is 0.05 eV wide. Within that stretch it comes nearest at 5.60 eV, where ε is 0.61 + 6.7i across c and −1.1 + 6.6i along c."]}, "run_times": {"this_property": ["r²SCAN single point with independent-particle optics (8 atoms, 507 k-points, 153 bands, k·p interpolation between the k-points): 2.0 min on 4 vCPUs (AMD EPYC)."]}}